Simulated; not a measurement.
{"title": "Selective deposition: binding and first reactions of AcOH [acetic acid] on bare TiN(100)", "notation": "A star marks what is bound to the surface. OAc is acetato.", "series": [{"series": "Selective deposition: AcOH [acetic acid] on each surface", "what_changes": "the surface"}, {"series": "Selective deposition: each inhibitor on bare TiN(100)", "what_changes": "the inhibitor"}], "method": {"slab": "The slab was cut from the bulk crystal, with 4 atomic layers. The lowest 2 are held at the bulk's places. For this record DFT relaxed all but the 52 held atoms of the slab's 104 (Ti₅₂N₅₂), in a periodic cell of 10.77 by 10.77 Å at 90° (1.16 nm²) that is 25 Å high.", "dft": "Plane-wave PAW DFT, with a cutoff of 540 eV (around which the plane waves fade out), a 3×3 mesh of k-points centred on Γ, Gaussian smearing of 0.2 eV and a dipole correction. Each gas is one molecule in a box, at the same cutoff. Structures were converged on r²SCAN+rVV10's own forces, to 0.03 eV/Å unless a doubt says otherwise, by our optimiser, in which a learned potential only chooses the next point. Each energy is then a single point with a search for lower electronic states, magnetic ones included. The values in optB88-vdW, rev-vdW-DF2 and RPBE are such single points on r²SCAN+rVV10's structures, and not those methods' own minima or saddles. RPBE has no dispersion term, so can put a state that dispersion binds, as it does a large adsorbed molecule, far too high.", "search_for_poses": "Poses of the whole molecule were proposed by the learned potential PET-MAD-S 1.6.0 and another learned potential, from 240 starts and by brief heating. DFT relaxed 6 of the lowest. The bound state is the lowest that stayed whole, of those and of the reactions' own starts, and a lower one may exist.", "search_for_reactions": "The sorts of reaction were chosen by rule, from the molecule's groups and the face's sites. Each was searched with the potential PET-MAD (PET-MAD-S 1.6, learned from r²SCAN without spin), with D3(BJ) added, from many docked starts at a few sites of each kind and from the lowest poses, by climbing from half-made bonds and by driving them. DFT followed the likeliest paths of the likeliest sorts, going by their tops and by how firmly their products are held. A product is its own path's, and a lower one may lie at another site. A saddle has a negative curvature in DFT, and was followed down on both sides. No barrier was searched for between the gas, the bound state and a path's own start. A lower path, or another reaction altogether, may exist.", "warnings": "The optimiser's points go through the program's interface for dynamics, which can warn of a trajectory's energy whenever the search jumps to an unrelated structure. A real change of electronic state at a given structure shows against its single point, and is then listed as a doubt.", "states": "All of these are r²SCAN+rVV10's, unless a key names another method. An atom's number is its place in the cell, and a bonded neighbour is any atom within about 1.3 times the sum of the covalent radii, which at a saddle can be a mere contact. Energies count from the surface before the step, with any arriving gas far away. An imaginary wavenumber is from DFT's curvature along a direction that the optimiser's model gave, so its size is a lower limit. Where a molecule has no bound empty level, its LUMO is a state of its box. A d band's centre is taken from 10 eV below the Fermi level to 5 eV above. The dipole is the whole cell's, and is positive where its positive end is on top. Lists of vibrations hold the other atoms still, and so can give a smaller imaginary one. Positions are those of the molecule and the atoms that hold it, with the vacuum along +z."}, "known_errors": ["This method's transition states missed our check against measurements: r²SCAN+rVV10 put 18 of 19, mostly of small molecules on silicon and metals, lower against the gas than experiments do, and was off by 0.38 eV on average (76% of their mean size, or 3.7 decades in a rate at 250 °C), and rev-vdW-DF2 by 0.30 eV (59%). A second check judged r²SCAN+rVV10's mean errors by pass marks that we fixed beforehand. Its measurements are mostly of small molecules, and its desorptions mostly of weakly bound ones, near 200 K. The 55 free-energy barriers to desorption from metals were 22% off, mostly too high, which passes, but is no better than guessing one value for all (rev-vdW-DF2 was 30% off, mostly too low, and misses). Without Au and Ag r²SCAN+rVV10's error is 32%, which would miss. The 31 on bare oxides and graphite were 18% off, which passes (rev-vdW-DF2 was 29% off, and misses). The 20 prefactors of desorption were 1.5 decades off, mostly too high, which only just passes, but is no better than guessing one value for all. The 16 free-energy barriers to a first reaction on metals were 26% off, mostly too low, which misses (rev-vdW-DF2 was 26% off, mostly too low, and misses). The 14 free-energy barriers to a layer's decomposition on metals were 51% off, mostly too high, which misses, and is no better than guessing one value for all (rev-vdW-DF2 was 50% off, and misses). The worst was four times too high, in a perfect layer that left its fragments no free site, and 3 more layers gave no value. The 10 chances that a precursor reacts at a collision were 4.2 decades off, too high in 8, which misses, and is no better than guessing one value for all (rev-vdW-DF2 was 4.0 decades off, too high in 8, and misses). About half of those references are our estimates from the dose that saturates a face, whereas the calculation is for its best site. The 12 chances that H₂ or CH₄ reacts at a collision with a metal were 1.6 decades off, too high in 12, which passes (rev-vdW-DF2 was 1.0 decades off, too high in 10, and passes). The 43 full layers' densities were 27% off, which misses. On metals the outcome was right for 42 of 43 molecules that react on heating, and 18 of 27 that leave whole, which misses. Another 5 of its slowest cases hadn't ended. No rate was checked for a precursor of Mo, Ru or Hf, on a native oxide, or for any precursor on a layer.", "In r²SCAN+rVV10, 39 bound states moved by 0.02 eV on average (1% of the binding), and by 0.2 eV at most. The tops of 34 fastest reactions moved by 0.11 eV (11% of the barrier): four were lower by 0.1 to 0.5 eV, and three were higher, the worst by 0.8 and 1.2 eV. Once a slower reaction's top fell by 0.5 eV, which made it the fastest. Both searches share their potentials and their rules for sites, so they can miss the same path.", "Outside the rates, energies are electronic ones, extrapolated to no smearing, with no zero-point, thermal or entropy terms and no spin–orbit coupling. They hold for this slab and coverage, and the slab's size wasn't varied for this case.", "The face is one ideal slab, without steps, defects or impurities other than any that its description names, and it carries one such molecule in each cell.", "These are calculated steps on ideal slabs, and no forecast of whether or where a film grows, even where the methods agree. A rule that we built on such steps called 22 of 50 published cases of selective deposition rightly (44%), where always saying “no selectivity” gets 25."], "doubts": ["Some of these results are doubtful; see the notes after them."], "binding": {"value": {"quantity": "adsorption energy, which is negative where it binds. With its sign turned it's the barrier to desorption, if none lies in the way of adsorption", "eV": {"r²SCAN+rVV10": -1.21, "optB88-vdW": -1.12, "rev-vdW-DF2": -1.04, "RPBE": -0.36}, "agreement": "The slab's 3 methods with dispersion agree on the sign, and span 0.17 eV, or 14% of r²SCAN+rVV10's value. RPBE, without dispersion, has the same sign as r²SCAN+rVV10."}, "relaxed_poses_above_the_lowest_in_r²SCAN+rVV10_eV": "0.00, 0.00, 0.00, 0.00, 0.18 (it reacted), 0.39. These are the relaxations' own energies, before any search for a lower magnetic state.", "held_by": "1 bond between its O and the face's Ti and 1 hydrogen bond between its H and the face's N", "shortest_distances_Å": {"its O to the face's Ti": 2.17, "its H to the face's N": 1.56}, "its_most_stretched_bond": "O–H, by 9%", "states": {"the surface alone": {"bonded_neighbours_Å": {"Ti84": "N71 2.00, N97 2.12, N93 2.12, N92 2.12, N96 2.12", "N96": "Ti87 2.12, Ti83 2.12, Ti88 2.12, Ti84 2.12, Ti62 2.16"}, "bader_charges_e": {"Ti84": 1.84, "N96": -1.78}, "work_function_eV": 2.79, "d_band_centres_from_the_fermi_level_eV": {"Ti84": 0.6}, "dipole_e_Å": -0.14}, "the free molecule": {"bonded_neighbours_Å": {"O107": "C106 1.20", "H112": "O108 0.97"}, "bader_charges_e": {"O107": -1.23, "H112": 0.59}, "homo_lumo_gap_eV": {"r²SCAN+rVV10": 6.05}}, "the bound molecule": {"bonded_neighbours_Å": {"Ti84": "N93 2.09, N71 2.09, N97 2.13, N92 2.13, N96 2.17, O107 2.17", "N96": "Ti87 2.15, Ti88 2.15, Ti83 2.15, Ti84 2.17, Ti62 2.17", "O107": "C106 1.24, Ti84 2.17", "H112": "O108 1.06"}, "bader_charges_e": {"Ti84": 1.91, "N96": -1.81, "O107": -1.27, "H112": 0.6, "sum over the atoms from the gas": -0.11}, "work_function_eV": 2.39, "dipole_e_Å": 0.11}}, "vibrations": {"method": "r²SCAN+rVV10, harmonic, with imaginary wavenumbers written as negative", "moving_atoms": "C2H4NO2", "zero_point_energy_less_the_reactants_eV": -0.02, "wavenumbers_per_cm": [3166, 3110, 3043, 2118, 1656, 1468, 1463, 1443, 1383, 1332, 1069, 1053, 1026, 920, 640, 600, 484, 472, 468, 426, 193, 169, 168, 81, 74, 29, 8]}, "positions_Å": "Ti62 13.67 7.06 10.26; N71 13.26 9.11 10.25; Ti83 11.57 6.62 12.23; Ti84 13.25 9.15 12.34; Ti87 14.09 4.93 12.23; Ti88 15.77 7.46 12.23; N92 11.17 8.70 12.38; N93 12.84 11.20 12.37; N96 13.67 7.03 12.43; N97 15.34 9.53 12.38; C105 13.37 8.66 16.82; C106 13.41 8.38 15.36; O107 13.23 9.26 14.51; O108 13.66 7.13 15.05; H109 13.12 9.70 16.99; H110 14.33 8.43 17.27; H111 12.63 8.01 17.30; H112 13.67 7.05 14.00"}, "notes_on_the_binding": ["rev-vdW-DF2's values are less sure, since the program warned of the bound molecule (density in vacuum).", "RPBE's values are less sure, since the program warned of the bound molecule (density in vacuum)."], "reactions": [{"sort": "scission of its O–H bond at the face's N", "equation": "AcOH → OAc* + H*, by O–H scission, with the H going to the face's N", "reacting_bonds": {"where_the_path's_search_began": "with the molecule's H brought to an N atom bonded to five Ti, and its O to a Ti atom bonded to five N", "bonds_to_form": ["H112–N100"], "bonds_to_break": ["O108–H112"], "pairs_that_the_search_drew_together": ["O108–Ti90"]}, "outcome": "Two saddles were found on the path.", "doubts": ["Some of these results are doubtful; see the notes after them."], "values": [{"quantity": "barrier, from the bound molecule to the highest saddle", "eV": {"r²SCAN+rVV10": 0.02, "optB88-vdW": 0.04, "rev-vdW-DF2": 0.03, "RPBE": 0.05}, "agreement": "The slab's 3 methods with dispersion span 0.02 eV."}, {"quantity": "energy of the highest saddle, from the reactants apart", "eV": {"r²SCAN+rVV10": -1.19, "optB88-vdW": -1.08, "rev-vdW-DF2": -1.01, "RPBE": -0.31}, "agreement": "The slab's 3 methods with dispersion agree on the sign, and span 0.18 eV, or 15% of r²SCAN+rVV10's value. RPBE, without dispersion, has the same sign as r²SCAN+rVV10."}, {"quantity": "largest rise to a saddle on the path itself, between the two states that give it in r²SCAN+rVV10", "definition": "The energy of saddle 2 less that of intermediate 1. It's the path's largest rise from a minimum to a later saddle.", "eV": {"r²SCAN+rVV10": 0.58, "optB88-vdW": 0.51, "rev-vdW-DF2": 0.49, "RPBE": 0.29}, "agreement": "The slab's 3 methods with dispersion span 0.09 eV, or 16% of r²SCAN+rVV10's value."}, {"quantity": "reaction energy with all the products on the surface, from the reactants apart", "eV": {"r²SCAN+rVV10": -1.87, "optB88-vdW": -1.7, "rev-vdW-DF2": -1.57, "RPBE": -0.71}, "agreement": "The slab's 3 methods with dispersion agree on the sign, and span 0.30 eV, or 16% of r²SCAN+rVV10's value. RPBE, without dispersion, has the same sign as r²SCAN+rVV10."}], "notes": ["optB88-vdW's values are less sure, since the program warned of the path's start and saddle 2 (density in vacuum).", "rev-vdW-DF2's values are less sure, since the program warned of the path's start, saddle 1 and saddle 2 (density in vacuum).", "RPBE's values are less sure, since the program warned of the path's start, saddle 1 and saddle 2 (density in vacuum)."], "states": [{"state": "the path's start", "is": "a minimum", "energy_eV": -1.2, "lengths_Å": {"H112–N100": 1.57, "O108–H112": 1.05, "O108–Ti90": 3.51}, "bonded_neighbours_Å": {"Ti90": "N77 1.99, N98 2.09, N99 2.12, N103 2.12, N100 2.15", "N100": "Ti87 2.14, Ti90 2.15, Ti88 2.15, Ti91 2.17, Ti65 2.17", "O108": "H112 1.05, C106 1.31", "H112": "O108 1.05"}, "bader_charges_e": {"Ti90": 1.83, "N100": -1.81, "O108": -1.24, "H112": 0.6, "sum over the atoms from the gas": -0.11}, "work_function_eV": 2.38, "dipole_e_Å": 0.11, "other_bonds_since_the_reactants": "Ti91–O107 formed"}, {"state": "saddle 1", "is": "a saddle", "energy_eV": -1.19, "lengths_Å": {"H112–N100": 1.35, "O108–H112": 1.17, "O108–Ti90": 3.57}, "angles_deg": {"O108–H112–N100": 178}, "imaginary_wavenumber_per_cm": 619, "bonded_neighbours_Å": {"Ti90": "N77 1.99, N98 2.07, N99 2.12, N103 2.12, N100 2.17", "N100": "H112 1.35, Ti87 2.16, Ti90 2.17, Ti65 2.17, Ti88 2.18, Ti91 2.19", "O108": "H112 1.17, C106 1.29", "H112": "O108 1.17, N100 1.35"}, "bader_charges_e": {"Ti90": 1.83, "N100": -1.8, "O108": -1.24, "H112": 0.57, "sum over the atoms from the gas": -0.16}, "work_function_eV": 2.58, "dipole_e_Å": -0.02, "other_bonds_since_the_reactants": "Ti91–O107 formed"}, {"state": "intermediate 1", "is": "a minimum", "energy_eV": -1.87, "lengths_Å": {"H112–N100": 1.02, "O108–H112": 2.21, "O108–Ti90": 4.73}, "bonded_neighbours_Å": {"Ti90": "N77 1.99, N98 2.02, N99 2.12, N103 2.13, N100 2.19", "N100": "H112 1.02, Ti87 2.19, Ti90 2.19, Ti65 2.22, Ti88 2.26, Ti91 2.26", "O108": "C106 1.27, Ti88 2.13", "H112": "N100 1.02"}, "bader_charges_e": {"Ti90": 1.83, "N100": -1.68, "O108": -1.28, "H112": 0.38, "sum over the atoms from the gas": -0.4}, "work_function_eV": 2.72, "dipole_e_Å": -0.11, "other_bonds_since_the_reactants": "Ti88–O108 and Ti91–O107 formed"}, {"state": "saddle 2", "is": "a saddle", "energy_eV": -1.29, "lengths_Å": {"H112–N100": 1.08, "O108–H112": 1.59, "O108–Ti90": 3.61}, "angles_deg": {"O108–H112–N100": 177}, "imaginary_wavenumber_per_cm": 44, "bonded_neighbours_Å": {"Ti90": "N77 2.00, N98 2.04, N99 2.12, N103 2.12, N100 2.21", "N100": "H112 1.08, Ti65 2.18, Ti87 2.19, Ti90 2.21, Ti88 2.21, Ti91 2.23", "O108": "C106 1.25", "H112": "N100 1.08"}, "bader_charges_e": {"Ti90": 1.84, "N100": -1.77, "O108": -1.26, "H112": 0.49, "sum over the atoms from the gas": -0.28}, "work_function_eV": 3.02, "dipole_e_Å": -0.31, "other_bonds_since_the_reactants": "Ti91–O107 formed"}, {"state": "the path's end", "is": "a minimum", "energy_eV": -1.87, "lengths_Å": {"H112–N100": 1.02, "O108–H112": 2.21, "O108–Ti90": 2.13}, "bonded_neighbours_Å": {"Ti90": "N98 2.02, N77 2.09, N99 2.13, N103 2.13, N100 2.26, O108 2.13", "N100": "H112 1.02, Ti87 2.19, Ti88 2.19, Ti65 2.22, Ti91 2.26, Ti90 2.26", "O108": "C106 1.27, Ti90 2.13", "H112": "N100 1.02"}, "bader_charges_e": {"Ti90": 1.94, "N100": -1.68, "O108": -1.28, "H112": 0.38, "sum over the atoms from the gas": -0.4}, "work_function_eV": 2.73, "dipole_e_Å": -0.11, "other_bonds_since_the_reactants": "Ti91–O107 formed"}], "vibrations_at_its_top": {"method": "r²SCAN+rVV10, harmonic, with imaginary wavenumbers written as negative", "moving_atoms": "C2H4NO2", "zero_point_energy_less_the_reactants_eV": -0.12, "wavenumbers_per_cm": [3158, 3117, 3042, 1648, 1497, 1466, 1450, 1386, 1361, 1176, 1053, 1032, 931, 771, 618, 597, 481, 461, 452, 227, 209, 164, 82, 79, 12, -35, -605]}, "positions_Å": {"saddle 1": "Ti65 5.40 5.39 10.26; N77 5.80 3.32 10.24; Ti87 3.26 4.96 12.23; Ti88 4.96 7.51 12.23; Ti90 5.80 3.27 12.23; Ti91 7.52 5.80 12.35; N98 6.21 1.24 12.40; N99 3.72 2.90 12.39; N100 5.37 5.38 12.44; N103 7.87 3.71 12.37; C105 6.90 5.83 16.77; C106 6.62 5.75 15.30; O107 7.57 5.84 14.49; O108 5.40 5.55 14.95; H109 6.03 6.20 17.31; H110 7.77 6.46 16.96; H111 7.12 4.83 17.14; H112 5.37 5.45 13.78", "the path's end": "Ti65 5.39 5.38 10.21; N77 5.80 3.32 10.27; Ti87 3.20 4.96 12.22; Ti88 4.96 7.57 12.22; Ti90 5.83 3.21 12.36; Ti91 7.56 5.79 12.36; N98 6.22 1.23 12.40; N99 3.72 2.90 12.38; N100 5.34 5.42 12.44; N103 7.90 3.71 12.30; C105 7.13 4.22 16.47; C106 6.82 4.42 15.01; O107 7.34 5.43 14.45; O108 6.09 3.56 14.45; H109 6.35 3.64 16.96; H110 7.29 5.17 16.97; H111 8.06 3.64 16.54; H112 5.37 5.40 13.46"}, "notes_on_the_results": {"doubts": ["At saddle 2 none of the step's own bonds is clearly forming or breaking: each is either well beyond a bond's length or little changed by the unstable mode, in which O108 moves most. So it's either a very loose saddle or that of another motion on the way, such as a group's turning. Values that rest on it are this path's, and a better path may lie lower.", "The program warned of the electronic state or energy of the path's start (density in vacuum).", "The program warned of the electronic state or energy of saddle 1 (density in vacuum).", "The program warned of the electronic state or energy of saddle 2 (density in vacuum)."]}}], "other_sorts_that_were_searched": [{"sort": "scission of its O–H bond on the face's metal atoms", "equation": "AcOH → OAc* + H*, by O–H scission, on the face's metal atoms", "outcome": "The potential found no path."}, {"sort": "scission of one of its C–H bonds on the face's metal atoms", "equation": "AcOH → C₂H₃O₂* + H*, by C–H scission, on the face's metal atoms", "outcome": "The potential ranked it behind those above, so DFT didn't follow it."}, {"sort": "scission of one of its C–H bonds at the face's N", "equation": "AcOH → C₂H₃O₂* + H*, by C–H scission, with the H going to the face's N", "outcome": "The potential ranked it behind those above, so DFT didn't follow it."}], "rates": {"about": "Rates are by transition-state theory, from each named method's energies on r²SCAN+rVV10's structures, with a value for each temperature. The spread is the range of the methods' logarithms. rev-vdW-DF2 and optB88-vdW are close kin, so their agreement shows little. Gases are ideal, with their translation, rigid rotation, symmetry number and spin. Calculated vibrations are r²SCAN+rVV10's harmonic ones, of the whole molecule and of the surface's light atoms that it engages. A small imaginary one counts as real, and any under 50 cm⁻¹ is raised to that. Every site is taken to cover 0.2 nm², to match the calculated one, to ignore its neighbours and to trap each molecule that strikes it while it's empty. Desorption follows from that by detailed balance. “At once” marks a constant over kT/h, about 10¹³ s⁻¹, where this theory fails and no spread is given. A reaction's rate is how fast an unreacted site is converted for good, if that were its only reaction. A product can fall back until its by-product leaves, or until a further step uses it up, which is assumed to take a second. Only the time that a site spends unreacted is counted, so a rate can exceed that step's. The rate includes the wait for a molecule, so it can't exceed the collisions, and methods that all reach that limit may still differ on the barrier. Tunnelling, other conformers and a weakly bound molecule's free gliding are left out, so the spread isn't the whole error. These are single steps on an ideal face, and not rates of growth.", "celsius": [150, 250, 350, 450], "gas_pressure_Pa": 10, "log10_collisions_with_a_site_per_second": [4.5, 4.5, 4.4, 4.4], "the_whole_molecule": {"vibrations": "calculated", "entropy_of_adsorption_J_per_mol_K_at_250_C_and_1_bar": -171, "desorption": {"log10_prefactor_per_second_at_250_C": 17.2, "arrhenius_activation_energy_eV_at_250_C": {"r²SCAN+rVV10": 1.16, "rev-vdW-DF2": 1.0, "optB88-vdW": 1.07}, "log10_rate_constant_per_second": {"r²SCAN+rVV10": [3.3, 5.9, 7.7, 9.0], "rev-vdW-DF2": [5.2, 7.5, 9.1, 10.1], "optB88-vdW": [4.4, 6.8, 8.5, 9.6], "spread": [1.9, 1.6, 1.4, 1.1]}}, "log10_share_of_sites_taken_if_it_did_not_react": {"r²SCAN+rVV10": [0.0, -1.5, -3.3, -4.6], "rev-vdW-DF2": [-0.8, -3.1, -4.6, -5.7], "optB88-vdW": [-0.2, -2.4, -4.0, -5.2], "spread": [0.8, 1.6, 1.3, 1.1]}}, "reactions": [{"equation": "AcOH → OAc* + H*, by O–H scission, with the H going to the face's N", "note": "By r²SCAN+rVV10 at 350 °C its product mostly falls back, so its rate rests on the assumed further step, and would be higher if that is quicker.", "vibrations": "calculated", "over_its_transition_state_from_the_bound_molecule": {"log10_rate_constant_per_second": {"r²SCAN+rVV10": ["at once", "at once", "at once", "at once"], "rev-vdW-DF2": ["at once", "at once", "at once", "at once"], "optB88-vdW": ["at once", "at once", "at once", "at once"]}}, "log10_reverse_rate_constant_per_second": {"r²SCAN+rVV10": [6.4, 7.8, 8.7, 9.4], "rev-vdW-DF2": [7.9, 8.9, 9.7, 10.2], "optB88-vdW": [7.2, 8.4, 9.2, 9.8], "spread": [1.5, 1.1, 1.0, 0.8]}}]}, "notes_on_the_results": {"doubts": ["The program warned of the electronic state or energy of the bound molecule (density in vacuum)."]}, "run_times": ["placing of the adsorbate's starts, by geometry alone: 2 s on 4 vCPUs (AMD EPYC).", "relaxations with a learned potential, and not DFT, 2 runs (112 atoms): 1 to 38 s each on one shared H100.", "anneals by molecular dynamics, and relaxations with a learned potential, and not DFT, 2 runs (112 atoms): 42 to 52 s each on one shared H100.", "search for poses with the learned potential PET-MAD-S 1.6.0 and D3 (112 atoms): 713 s on 16 vCPUs (Intel Xeon).", "r²SCAN+rVV10 relaxation, with the learned potential PET-MAD choosing the steps, 8 runs (104 to 112 atoms): 124 to 406 s each on 16 vCPUs (AMD EPYC).", "r²SCAN+rVV10 single point, with a search for lower electronic states, 8 runs (104 to 112 atoms): 702 to 1,055 s each on 16 vCPUs (AMD EPYC).", "r²SCAN+rVV10 relaxation of a molecule in the DFT code, with the learned potential PET-MAD choosing the steps (8 atoms): 23 s on 8 vCPUs (AMD EPYC).", "r²SCAN+rVV10 single point of a molecule in the DFT code, with a search for lower electronic states (8 atoms): 25 s on 8 vCPUs (AMD EPYC).", "search for the step's paths with the learned potential PET-MAD and D3(BJ), 4 runs (112 atoms): 1,049 to 2,525 s each on 16 vCPUs (AMD EPYC).", "search for the step's paths with the learned potential PET-MAD and D3(BJ), 2 runs (112 atoms): 1,871 to 2,392 s each on 32 vCPUs (AMD EPYC).", "r²SCAN+rVV10 search for saddles and their ends in the DFT code, with the learned potential PET-MAD choosing the steps (112 atoms): 5,088 s on 16 vCPUs (AMD EPYC).", "rev-vdW-DF2 single point of a molecule in the DFT code, with a search for lower electronic states (8 atoms): 15 s on 8 vCPUs (AMD EPYC).", "optB88-vdW single point of a molecule in the DFT code, with a search for lower electronic states (8 atoms): 12 s on 8 vCPUs (AMD EPYC).", "RPBE single point of a molecule in the DFT code, with a search for lower electronic states (8 atoms): 7 s on 8 vCPUs (AMD EPYC).", "rev-vdW-DF2 single point, with a search for lower electronic states, 2 runs (104 to 112 atoms): 348 to 554 s each on 16 vCPUs (AMD EPYC).", "optB88-vdW single point, with a search for lower electronic states, 2 runs (104 to 112 atoms): 336 to 523 s each on 16 vCPUs (AMD EPYC).", "RPBE single point, with a search for lower electronic states, 2 runs (104 to 112 atoms): 384 to 578 s each on 16 vCPUs (AMD EPYC).", "rev-vdW-DF2 single points on 5 structures in the DFT code, with a search for lower electronic states (112 atoms): 2,376 s on 16 vCPUs (AMD EPYC).", "optB88-vdW single points on 5 structures in the DFT code, with a search for lower electronic states (112 atoms): 2,254 s on 16 vCPUs (AMD EPYC).", "RPBE single points on 5 structures in the DFT code, with a search for lower electronic states (112 atoms): 2,630 s on 16 vCPUs (AMD EPYC).", "r²SCAN+rVV10 force constants by finite differences in the DFT code, 5 runs (104 to 112 atoms): 284 to 3,555 s each on 16 vCPUs (AMD EPYC).", "r²SCAN+rVV10 force constants by finite differences in the DFT code (8 atoms): 162 s on 8 vCPUs (AMD EPYC)."]}